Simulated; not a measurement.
{"formula": "CaCoNiSi2", "space_group": "I-4m2", "property": "surface energy and work function", "of": {"face": "(1 0 1)", "terminations": ["Ca, with Co at 0.91 Å beneath it as cut", "Ni, with Si at 0.43 Å beneath it as cut"]}, "method": {"name": "r²SCAN on a slab", "program": "dft", "known_error": "In our r²SCAN tests on four faces of Fe and Ni, work functions were 0.25 to 1.0 eV too low, and Fe's mean surface energy matched measurement; other magnets' are untested."}, "notes": ["The slab was started in the crystal's magnetic order, and no other was tried at the face.", "The surface stress is rough: in our test on one face of a metal, it went from 0.8 to 1.9 N/m with the mesh and the thickness.", "The moments are sizes, for each element's outermost atoms, however deep those lie. Each is within a sphere whose radius is about 0.4 of its atom's shortest bond, so a change in that bond at the face changes the value by that alone.", "The cut breaks 19.3 Ca–Si (3.06 Å), 14.5 Ca–Ni (3.13 Å), 9.7 Co–Ni (2.78 Å), 4.8 Ca–Co (3.13 Å), 4.8 Co–Si (2.28 Å) and 4.8 Ni–Si (2.28 Å) bonds per nm², for the two new faces together.", "The slab's two sides differ, so its energy and stress are their means, and any pair of numbers is in the order of the terminations.", "The slab is bare and stoichiometric. A learned potential (PET-OMat) chose its cut and starting positions, from which r²SCAN relaxed it, with its middle held. A reconstruction may have been missed, and no other thickness was tried.", "The remaining notes are on the crystal's structure and ground state.", "r²SCAN puts the magnetic metals Cr, Fe and Co too low in energy beside many of their compounds, so one that has been made can seem unstable, most of all where that element is among its competing phases.", "r²SCAN can give a metal moments that are too large, or that the real one lacks, and can choose the wrong order."], "caution": "The crystal's structure or ground state is in some doubt; see the notes after the results.", "values": {"mean_surface_energy_J_per_m2": 1.74, "work_function_eV": [2.35, 4.96], "mean_tensile_surface_stress_averaged_over_directions_N_per_m": 0.7, "outer_atoms_move_out_from_slab_middle_A": [{"Ca": -0.08}, {"Ni": -0.35}], "moment_within_spheres_of_topmost_atoms_μB": [{"Co": 1.18}, {"Co": 0.53}], "their_moment_within_spheres_in_the_crystal_μB": [{"Co": 1.01}, {"Co": 1.01}]}, "structure": {"cell": {"a": 3.927, "c": 9.77}, "sites": [["Ca", "2a", 0, 0, 0], ["Co", "2c", 0, 0.5, 0.25], ["Ni", "2d", 0, 0.5, 0.75], ["Si", "4e", 0, 0, 0.3689]], "relaxed_in": "r²SCAN", "starting_structure": "a calculated one from the Open Quantum Materials Database", "slab": {"atoms": 30, "thickness_A": 10.9, "surface_cell": {"a": 5.62, "b": 7.85, "gamma": 69.6}}}, "ground_state": {"method": "r²SCAN", "program": "dft", "energy_above_hull_meV_per_atom": 2, "magnetic_order": "antiferromagnetic", "kind_of_order_is_decided_in_this_method": false}, "notes_on_the_results": {"notes": ["Another cut of this face gives 1.67 J/m², as the mean of its two sides.", "The remaining notes are on the crystal's structure and ground state.", "The magnetic order is undecided, since the lowest states are too close to rank with confidence."]}, "run_times": {"this_property": ["The learned potential PET-OMat, first guess at the structure, which DFT may not use (10 atoms): 7 s on 4 vCPUs (Intel Xeon).", "The learned potential PET-OMat, screening and relaxations of candidate slabs, 3 runs (at most 96 atoms): from 25 s (1 face) to 2.8 min (12 faces) on 16 vCPUs, summing to 4.7 min.", "r²SCAN relaxation in a fixed cell, 5 runs (spin-polarised, cell with vacuum): from 2.5 min (30 atoms, 49 k-points, 4 steps) to 6.0 min (30 atoms, 35 k-points, 5 steps) on 16 vCPUs, summing to 18 min.", "r²SCAN single point, 9 runs (spin-polarised): from 49 s (10 atoms, 1,400 k-points) to 8.3 min (50 atoms, 49 k-points, cell with vacuum) on 16 vCPUs, summing to 35 min.", "Together these used 15 vCPU-hours.", "These runs were for 5 cuts of its faces together."]}}